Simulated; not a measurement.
{"what": "The passage of one Ne atom from the gas through hexagonal bilayer SiO₂ with no defect.", "series": ["Gases through hexagonal bilayer SiO₂ with no defect (the gas changes)", "Ne through openings in hexagonal bilayer SiO₂ (the opening changes)", "Ne through sheets with no defect (the sheet changes)"], "method": "Plane-wave PAW DFT in VASP 6.6.1, with Gaussian smearing of 0.01 eV, and a correction of the energy for the cell's dipole. Structures, and every value that names no other method, are from r²SCAN+rVV10 on Γ alone, at its own lattice constant. Structures, paths and vibrations are on quicker settings (450 eV, coarser grids and softer datasets), and the values under energies are single points at 500 eV. At each minimum and top the next lower total moment was tried too. So was the next higher, if the free guest and the empty sheet have that much, if moments were opposed, or if the gap for turning a spin was under 1.2 eV. Where a low-lying state had two or more unpaired electrons on separate atoms, one start with those opposed was tried as well. The values of HSE06+D3(BJ), rev-vdW-DF2, RPBE+D3(0) are single points at those structures, from r²SCAN+rVV10's lowest spin state and any of another total within 0.4 eV, and not their own minima or saddles. D3 is added by the library dftd3, with no three-body term. The periodic cell is neutral, with one guest, and the sheet free-standing, with no substrate or field. Spin is collinear, with no spin–orbit coupling. Energies are static, with no zero-point or thermal terms, except where they say so.", "search": "The learned potential PET-MAD-S 1.6 proposed the structures. It relaxed the gas from 36 random places and turns within the sheet, each at a fixed height and within 2.8 Å of the cell's middle, and from ten above it. From 3 of the lowest of those in which the gas and the sheet stayed whole, it pulled the gas out to both sides, which gave 3 whole ways through. r²SCAN+rVV10 followed the lowest from end to end, by our own optimiser: each image was relaxed across the path, with a spring to its proposed place, and the saddles of any highest humps were then converged with no spring. A saddle's order was tested only in the gas's own vibrations. Minima were relaxed in r²SCAN+rVV10 with every atom free and the cell fixed. No way was tried on which the gas comes out in pieces or changes atoms with the sheet, and reactions weren't searched for, so a lower route or minimum may exist.", "lab_check": "This kind missed four of its five marks against measurements, in r²SCAN+rVV10, one of them only for want of two rates. The barriers out of bilayer silica's cage for Ar, Kr and Xe are 1% under, 11% over and 22% over those that we infer from release temperatures on Ru (Zhong et al., Adv. Funct. Mater. 29, 1806583), so their rise from Ar to Xe is 57% too steep. Ten wells on graphene are 19% deeper in all than values scaled from graphite's, and neon's twice as deep. Three wells' heights are within 4%. Of twelve measured limits on rates through perfect sheets, ten are met, and for two we have no rate. We found no measured barrier for a known vacancy, boundary or hole, so those are unchecked.", "known_errors": "The search can miss a lower path or minimum. Eight random cases were searched again, harder and from another seed: seven gave the same within 2 meV, and one a top 16% higher. In cells 1.8 times as large, three cases on graphene and h-BN had tops and wells within 7%. The other functionals are at the main one's lattice constant, so part of their spread is strain. In graphene and h-BN, RPBE gains about 0.8 eV for each Å by which the sheet's bonds lengthen in all, which can be most of a low barrier, and rev-vdW-DF2 a third of that. On the chalcogenides that turns the relaxations' noise into up to 0.01 eV, or all of helium's well. ", "definitions": "Energies count from the free, relaxed gas and the empty sheet, unless they say otherwise. The path runs from above the sheet to below it. A height is that of the gas's centre of mass over the sheet's middle plane, as that lies about the opening. A well is a minimum in which the gas is whole, and none of its atoms lies within 1.2 times their covalent radii's sum of one of the sheet's. A minimum that fails that test counts as bonded, but for a noble gas's. The energy that is simply called the well's is that of the lowest before the path's first hump, or where the faces are alike, of any deeper one after its last, whose mirror image would come first. One within the opening is any between the first and last humps, and can lie outside the sheet. The contacts are the shortest, and the tightest for the atoms' covalent radii, and needn't be whole shells. An element's widening is the mean move, away from the gas and within the sheet's plane, of its atom that is nearest to the gas and any up to 0.3 Å further.", "empty_sheet": {"cell": "Si28O56", "lattice_constant_A": 5.261, "faces_are_alike": true, "widest_straight_channel_radius_to_the_nuclei_A": 2.61, "cell_moment_muB": 0, "gap_between_the_cells_levels_at_Γ_eV": {"r²SCAN+rVV10": 6.09, "HSE06+D3(BJ)": 7.34}}, "free_gas": {"moment_muB": 0}, "energies": {"top_over_the_free_gas_eV": {"r²SCAN+rVV10": 0.107, "HSE06+D3(BJ)": 0.271, "rev-vdW-DF2": 0.254, "RPBE+D3(0)": 0.326}, "well_over_the_free_gas_eV": {"r²SCAN+rVV10": -0.086, "HSE06+D3(BJ)": -0.036, "rev-vdW-DF2": -0.042, "RPBE+D3(0)": -0.036}, "well_within_the_opening_over_the_free_gas_eV": {"r²SCAN+rVV10": -0.178, "HSE06+D3(BJ)": -0.026, "rev-vdW-DF2": -0.07, "RPBE+D3(0)": -0.027}, "top_over_the_well_eV": {"r²SCAN+rVV10": 0.194, "HSE06+D3(BJ)": 0.306, "rev-vdW-DF2": 0.296, "RPBE+D3(0)": 0.363}, "top_over_the_well_within_the_opening_eV": {"r²SCAN+rVV10": 0.285, "HSE06+D3(BJ)": 0.297, "rev-vdW-DF2": 0.324, "RPBE+D3(0)": 0.354}}, "agreement": {"top_over_the_free_gas": "The 4 functionals span 0.22 eV (205% of r²SCAN+rVV10's value), and agree on the sign.", "well_over_the_free_gas": "The 4 functionals span 0.050 eV (58% of r²SCAN+rVV10's value), and agree on the sign."}, "the_gas's_vibrations_per_cm": {"about": "Harmonic, with the sheet held still, and negative where imaginary. Those under about 100 are within the noise.", "at_the_top": [195, 227], "along_the_path": -71}, "what_zero_point_energy_would_add_to_the_top_eV": 0.026, "rates": {"about": "Passages a second through one opening, from the gas at 1 bar, by harmonic transition-state theory with no tunnelling: the prefactor times exp(−top/kT). The prefactor has the ideal gas's free energy, and its vibrations and zero-point energy, free and at the top, with the sheet held still and soft or imaginary modes taken as at least 50 cm⁻¹. It counts one saddle, however many alike there are, and assumes that the opening is empty, so it's rough, by a factor of ten or more. A method whose rate would exceed that at which the gas arrives at the channel is left out.", "at_25_C": {"the_gas's_entropy_J_per_mol_K": 146, "log10_of_arrivals_per_s": 8.9, "log10_of_the_prefactor_per_s": 6.2, "log10_of_the_rate_per_s": {"r²SCAN+rVV10": 4.4, "HSE06+D3(BJ)": 1.6, "rev-vdW-DF2": 1.9, "RPBE+D3(0)": 0.7}, "spread_in_decades": 3.7}, "at_400_C": {"the_gas's_entropy_J_per_mol_K": 163, "log10_of_arrivals_per_s": 8.7, "log10_of_the_prefactor_per_s": 6.4, "log10_of_the_rate_per_s": {"r²SCAN+rVV10": 5.6, "HSE06+D3(BJ)": 4.4, "rev-vdW-DF2": 4.5, "RPBE+D3(0)": 4.0}, "spread_in_decades": 1.6}}, "well_before_the_top": {"height_A": 3.81, "closest_contacts_A": ["Ne to O 3.09", "Ne to O 3.10", "Ne to O 3.10", "Ne to O 3.12", "Ne to O 3.12", "Ne to O 3.13"], "bader_charge_e": -0.01, "largest_move_of_a_sheet_atom_A": 0.01, "cell_moment_muB": 0, "gap_between_the_cells_levels_at_Γ_eV": {"r²SCAN+rVV10": 6.09, "HSE06+D3(BJ)": 7.34}}, "well_within_the_opening": {"height_A": 0.0, "closest_contacts_A": ["Ne to O 3.05", "Ne to O 3.05", "Ne to O 3.05", "Ne to O 3.05", "Ne to O 3.05", "Ne to O 3.05", "Ne to Si 3.44", "Ne to Si 3.44", "Ne to Si 3.44", "Ne to Si 3.44", "Ne to Si 3.44", "Ne to Si 3.44"], "bader_charge_e": -0.02, "widening_A": {"O": 0.01, "Si": 0.0}, "largest_move_of_a_sheet_atom_A": 0.02, "cell_moment_muB": 0, "gap_between_the_cells_levels_at_Γ_eV": {"r²SCAN+rVV10": 6.15, "HSE06+D3(BJ)": 7.39}}, "top_of_the_path": {"height_A": 2.1, "closest_contacts_A": ["Ne to O 2.65", "Ne to O 2.65", "Ne to O 2.65", "Ne to O 2.66", "Ne to O 2.66", "Ne to O 2.66", "Ne to Si 3.08", "Ne to Si 3.08", "Ne to Si 3.08", "Ne to Si 3.08", "Ne to Si 3.08", "Ne to Si 3.08"], "bader_charge_e": -0.03, "widening_A": {"O": 0.02, "Si": 0.01}, "largest_move_of_a_sheet_atom_A": 0.04, "cell_moment_muB": 0, "gap_between_the_cells_levels_at_Γ_eV": {"r²SCAN+rVV10": 6.12, "HSE06+D3(BJ)": 7.36}, "energy_of_deforming_the_sheet_alone_eV": 0.01}, "path": {"about": "In r²SCAN+rVV10 on the quicker settings, with the smearing's entropy. Here energies count from the first image, in which the gas is already near the sheet, at about -0.03 eV from the free gas. The images include the saddles that were climbed. The others are only roughly relaxed, on springs, and can lie a few per cent over those. Of two humps that mirror each other only one was climbed. ", "images_height_A": [5.15, 4.61, 4.06, 3.52, 2.98, 2.44, 2.1, 1.36, 0.82, 0.27, -0.27, -0.81, -1.35, -1.9, -2.44, -2.98, -3.52, -4.06, -4.61, -5.15], "images_eV": [0.0, -0.02, -0.05, -0.05, 0.02, 0.12, 0.14, 0.03, -0.08, -0.14, -0.14, -0.09, 0.03, 0.13, 0.12, 0.02, -0.05, -0.05, -0.02, 0.0], "saddles": [{"height_A": 2.1, "eV": 0.14}]}, "structures": {"about": "Cartesian positions in Å, from r²SCAN+rVV10, of the guest and then of 24 of the sheet's atoms about its way.", "cell": [[13.154, 4.557, 0.0], [-10.523, 9.113, 0.0], [0.0, 0.0, 18.0]], "empty": ["Si 0.00 3.04 1.61", "Si 0.00 3.04 -1.61", "Si 2.63 1.52 1.61", "Si 2.63 1.52 -1.61", "O 1.33 2.30 2.15", "O 1.30 2.26 -2.15", "O 2.61 0.00 2.15", "O 2.65 0.00 -2.15", "O -1.30 2.26 2.15", "O -1.33 2.30 -2.15", "Si -2.63 -1.52 1.61", "O -2.63 -1.52 0.00", "O -1.30 -2.26 2.15", "O -1.33 -2.30 -2.15", "Si -2.63 1.52 1.61", "O -2.63 1.52 0.00", "Si -2.63 1.52 -1.61", "O -2.65 0.00 2.15", "O -2.61 0.00 -2.15", "Si 2.63 -1.52 1.61", "O 2.63 -1.52 0.00", "Si 2.63 -1.52 -1.61", "O 1.33 -2.30 2.15", "O 1.30 -2.26 -2.15"], "well_before_the_top": ["Ne -0.01 0.01 3.81", "Si 0.00 3.04 1.61", "Si 0.00 3.04 -1.61", "Si 2.63 1.52 1.61", "Si 2.63 1.52 -1.61", "O 1.32 2.29 2.15", "O 1.30 2.25 -2.15", "O 2.62 0.00 2.15", "O 2.66 0.00 -2.15", "O -1.31 2.27 2.15", "O -1.33 2.31 -2.15", "Si -2.63 -1.52 1.61", "O -2.63 -1.52 0.00", "O -1.31 -2.27 2.15", "O -1.33 -2.31 -2.15", "Si -2.63 1.52 1.61", "O -2.63 1.52 0.00", "Si -2.63 1.52 -1.61", "O -2.65 0.00 2.15", "O -2.60 0.00 -2.15", "Si 2.63 -1.52 1.61", "O 2.63 -1.52 0.00", "Si 2.63 -1.52 -1.61", "O 1.32 -2.29 2.15", "O 1.30 -2.25 -2.15"], "well_within_the_opening": ["Ne 0.00 0.00 0.00", "Si 0.00 3.04 1.61", "Si 0.00 3.04 -1.61", "Si 2.63 1.52 1.61", "Si 2.63 1.52 -1.61", "O 1.33 2.31 2.14", "O 1.29 2.24 -2.15", "O 2.59 0.00 2.14", "O 2.67 0.00 -2.15", "O -1.30 2.25 2.14", "O -1.34 2.31 -2.15", "Si -2.63 -1.52 1.61", "O -2.64 -1.52 0.00", "O -1.30 -2.25 2.14", "O -1.33 -2.31 -2.15", "Si -2.63 1.52 1.61", "O -2.64 1.52 0.00", "Si -2.63 1.52 -1.61", "O -2.67 0.00 2.14", "O -2.59 0.00 -2.15", "Si 2.63 -1.52 1.61", "O 2.64 -1.52 0.00", "Si 2.63 -1.52 -1.61", "O 1.33 -2.31 2.14", "O 1.30 -2.24 -2.15"], "top_of_the_path": ["Ne 0.00 0.00 2.10", "Si 0.00 3.05 1.61", "Si 0.00 3.04 -1.61", "Si 2.64 1.53 1.61", "Si 2.63 1.52 -1.61", "O 1.33 2.30 2.15", "O 1.30 2.25 -2.15", "O 2.65 0.00 2.15", "O 2.66 0.00 -2.15", "O -1.33 2.30 2.15", "O -1.33 2.31 -2.15", "Si -2.64 -1.53 1.61", "O -2.63 -1.52 0.00", "O -1.32 -2.30 2.15", "O -1.33 -2.31 -2.15", "Si -2.64 1.52 1.61", "O -2.63 1.52 0.00", "Si -2.63 1.52 -1.61", "O -2.66 0.00 2.15", "O -2.60 0.00 -2.15", "Si 2.64 -1.52 1.61", "O 2.63 -1.52 0.00", "Si 2.63 -1.52 -1.61", "O 1.33 -2.30 2.15", "O 1.30 -2.25 -2.15"]}, "run_times": ["r²SCAN+rVV10 relaxations of the perfect sheet's unit in VASP, at eight lattice constants (12 atoms): 2,775 s on 8 vCPUs (AMD EPYC).", "r²SCAN+rVV10 relaxation in VASP, with any trials of other spin states, 5 runs (84 to 85 atoms): 562 to 1,320 s each on 16 vCPUs (AMD EPYC, Intel Xeon).", "a search for resting places and paths, by the learned potential PET-MAD-S 1.6 (85 atoms): 218 s on 8 vCPUs (Intel Xeon).", "r²SCAN+rVV10 relaxation of one image across its path, in VASP, 20 runs (85 atoms): 163 to 357 s each on 16 vCPUs (AMD EPYC, Intel Xeon).", "r²SCAN+rVV10 search for a saddle in VASP, with the guest's vibrations and any trials of other spin states there (85 atoms): 1,286 s on 16 vCPUs (AMD EPYC).", "single points in VASP, with any trials of other spin states, by r²SCAN+rVV10, rev-vdW-DF2, RPBE+D3(0), 4 runs (84 to 85 atoms): 644 to 1,115 s each on 16 vCPUs (AMD EPYC).", "single points in VASP, with any trials of other spin states, by r²SCAN+rVV10, HSE06+D3(BJ), 4 runs (84 to 85 atoms): 424 to 987 s each on 32 vCPUs (AMD EPYC, Intel Xeon).", "single points in VASP, with any trials of other spin states, by r²SCAN+rVV10 (84 atoms): 379 s on 16 vCPUs (AMD EPYC).", "single points in VASP, with any trials of other spin states, by r²SCAN+rVV10, rev-vdW-DF2, RPBE+D3(0) (1 atoms): 162 s on 8 vCPUs (AMD EPYC).", "single points in VASP, with any trials of other spin states, by r²SCAN+rVV10, HSE06+D3(BJ) (1 atoms): 119 s on 8 vCPUs (AMD EPYC).", "single points in VASP, with any trials of other spin states, by r²SCAN+rVV10 (1 atoms): 58 s on 8 vCPUs (AMD EPYC)."]}